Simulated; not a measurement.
{"formula": "CsTa3O6(SeO3)2", "space_group": "P-3m1", "property": "point defect", "of": {"defect": "Cl on O's site", "site": ["O", "6i", 0.4925, 0.5075, 0.8233]}, "method": {"name": "r²SCAN supercell at one k-point, searched from several starting structures in PBEsol, relaxed in VASP, given its energies by single points in our DFT code, corrected for its size, and set against HSE06's band edges", "program": "VASP 6.6.1 for the supercells' structures, with our DFT code for their energies, our DFT code for the band edges and the permittivity, and pydefect 0.10.1 for the correction", "known_error": "Twenty donors' levels were 0.15 eV from measured ones on average, but the seven deeper than 0.1 eV were 0.4 off and the worst 1.4; formation energies were 0.5 eV off for Schottky and Frenkel pairs, nearly all in halides, and a like calculation of neutral oxygen vacancies was 0.8 eV off. All those tests but the oxygen vacancies' had VASP's energies for the supercells, and not our DFT code's. The cells weren't relaxed again in our DFT code, which would usually change the energies only slightly. A capture's relaxation and emission peak are more sensitive to that."}, "notes": ["Charges from +1 to −1 were calculated, in a supercell of 54 atoms whose images lie 9.6 Å apart. There, at one mean-value k-point, away from Γ, VASP relaxed twelve defect structures with PBEsol, and then, with r²SCAN, the best at each charge that the defect held. A relaxation stops, often at its first step in the second functional, once it is predicted to gain under 4 meV more in the first or 8 meV in the second, and that gain is counted. One that runs out of steps may have up to 50 meV left. The size correction (after Kumagai and Oba) uses a static permittivity of 8 to 61 by axis. Of two sites it is on the one that is lowest at a charge of +1, by 0.42 eV in PBEsol. Its other charges were started only there, and on another site its levels may differ.", "The remaining notes are on the crystal's structure and ground state.", "In a wide-gap oxide of Ti, V, Nb, Ta, Mo or W, the gap in r²SCAN is typically 0 to 15% below the measured edge of absorption, by our tests."], "caution": "Some of these results are doubtful; see the notes after them.", "values": {"host_band_gap_eV": 4.14, "stable_charges": [1, 0, -1], "transition_levels": [{"charges": "+1/0", "above_valence_band_eV": 3.18, "below_conduction_band_eV": 0.97}, {"charges": "0/-1", "above_valence_band_eV": 3.23, "below_conduction_band_eV": 0.92}], "formation_energy_with_fermi_level_at_valence_band_top_eV": {"+1": -1.27, "0": 1.91, "-1": 5.13}, "formation_energy_with_fermi_level_in_mid_gap_eV": 0.8, "growth_for_these_energies": {"favours_the_defect": "most", "chemical_potentials_from_elements_at_0_K_eV": {"Cl": -1.2, "O": -1.34}, "in_equilibrium_with": ["Cl₂ gas at 1000 K and 1 bar", "elemental Se", "solid CsCl from the Materials Project", "solid Ta₂O₅ (structure by analogy)"]}, "unpaired_electrons": {"+1": 0, "0": 1, "-1": 0}, "capture_of_a_carrier": {"charge_before": 0, "captures": "hole", "zero_phonon_line_eV": 3.18, "relaxation_energy_eV": 1.77, "mean_phonon_energy_meV": 42, "huang_rhys_factor": null, "classical_barrier_to_nonradiative_capture_eV": 0.28, "emission_peak_if_radiative_eV": 1.4, "emission_width_at_300_K_eV": 0.78}}, "structure": {"cell": {"a": 5.549, "c": 10.662}, "sites": [["Cs", "1a", 0, 0, 0], ["Ta", "1b", 0, 0, 0.5], ["Ta", "2d", "1/3", "2/3", 0.3016], ["Se", "2d", "1/3", "2/3", 0.7501], ["O", "6i", 0.1658, 0.8342, 0.3918], ["O", "6i", 0.4925, 0.5075, 0.8233]], "relaxed_in": "r²SCAN", "starting_structure": "a measured one from the Crystallography Open Database"}, "ground_state": {"method": "r²SCAN", "program": "our DFT code", "energy_above_hull_meV_per_atom": 0, "magnetic_order": "none"}, "notes_on_the_results": {"notes": ["Aligned by the mean electrostatic potential, HSE06's valence-band top lies 0.71 eV below r²SCAN's, and its conduction-band bottom 0.29 eV above r²SCAN's, whose gap is 3.14 eV with the supercell's settings. These values leave out spin–orbit coupling, which narrows the ground state's gap by 0.08 eV. Unless it is said below, a deep level stays put while those edges move, so its depth changes by that edge's shift.", "The formation energies and levels are from single points in our DFT code with r²SCAN, at the same k-point, on the structures that VASP relaxed: the perfect cell's and the defect's at charges of +1, 0 and −1. The elements' energies are our DFT code's too, as the chemical potentials are. The structures, the spins, the orbitals that decide which states count and the relaxation that follows a capture are VASP's. So are r²SCAN's own gap and band edges above, and the energy by which the perfect crystal traps a carrier, which therefore compares only roughly with the energies here.", "At a charge of +1, it has 1 Ta at 2.47 Å, 1 Se at 2.74 Å, 2 O at 2.95 Å and 2 Cs at 3.26 to 3.41 Å, where O had 1 Se at 1.72 Å, 1 Ta at 2.14 Å, 2 O at 2.90 Å and 2 Cs at 3.35 Å, and lies 0.5 Å off the site. At a charge of 0, with one unpaired electron and 58% of the atoms' spin on one Se, it has 1 Ta at 2.49 Å, 3 O at 2.82 to 2.99 Å, 1 Se at 2.83 Å and 2 Cs at 3.24 Å, where O had 1 Se at 1.72 Å, 1 Ta at 2.14 Å, 2 O at 2.90 Å and 2 Cs at 3.35 Å, and lies 0.9 Å off the site. At a charge of −1, it has 1 Ta at 2.44 Å, 3 O at 2.72 to 2.86 Å, 1 Se at 3.17 Å and 2 Cs at 3.22 Å, where O had 1 Se at 1.72 Å, 1 Ta at 2.14 Å, 2 O at 2.90 Å and 2 Cs at 3.35 Å, and lies 1.3 Å off the site.", "At a charge of 0 the defect can capture a hole from the valence-band top, which frees 3.18 eV. The atoms then move, and give 1.77 eV to phonons, so the emission peaks at 1.40 eV. Of that relaxation, 0.53 eV is the correction for the cell's size, mostly for the ions' polarisation beyond it. The motion and its forces are only those within the cell. By the forces that set off that motion, the phonons' mean energy is 42 meV, and so the Huang–Rhys factor is 43. That makes the band 0.64 eV wide at half its height in the cold, and 0.78 eV at 300 K. The two states' parabolas cross 0.28 eV up, which is the classical barrier to capture without light. Any error in HSE06's gap passes into these energies. Stiff modes rule the phonons' mean energy, and far softer ones may rule the atoms' motion, so that Huang–Rhys factor can't be trusted. The hole is taken from its band's edge, though by this method it first traps itself in this crystal, by 0.84 eV, which would lower the zero-phonon line by as much. In our tests in GaN, this method's emission peaks were 0.15 to 0.9 eV too low.", "Cl₂ and O₂ are taken as no richer than at 1000 K and 1 bar, and all else is at 0 K. With the Fermi level less than 1.27 eV above the valence-band top its energy is below zero, so it would form until it had pushed the Fermi level back. The supercell's shape and volume were held, and the strain around this Cl reaches its images, so the formation energies may be too high or too low.", "The charge 0 is stable by only 0.02 eV, which is within this method's error, so it may not be stable at all. Only the nearest neighbours are listed, so longer bonds may be left out. In such a compound of Ta, HSE06's gap may be too wide as well as too narrow, and the levels' depths err with it. The edges' error also passes into the formation energies of charged states, and of those with a shallow or localised carrier."]}, "run_times": {"this_property": ["Our DFT code, r²SCAN single point (18 atoms, 48 k-points): 10 s on 4 vCPUs (Intel Xeon).", "Our DFT code, HSE06 single point with band energies (18 atoms, 36 k-points, bands at 1 k-point): 47 s on 16 vCPUs (AMD EPYC).", "Our DFT code, r²SCAN single point with band energies (18 atoms, 81 k-points, bands at 4 k-points): 12 s on 4 vCPUs (Intel Xeon).", "Our DFT code, r²SCAN DFPT Γ-point phonons, permittivity and Born charges with their ground state (18 atoms, 48 k-points, further k-points of its own for the field's response): 40 s on 16 vCPUs (AMD EPYC).", "pydefect, finite-size charge corrections, 14 runs: 2 to 3 s each on 4 vCPUs (AMD EPYC), summing to 35 s.", "Our DFT code, r²SCAN single point, 4 runs (54 atoms, 1 k-point): from 7 s to 28 s (spin-polarised) on 4 vCPUs (Intel Xeon), summing to 71 s.", "Its runs, timed or not, include those on the perfect crystal, and any on an element, but not those behind its hull of competing phases."]}}